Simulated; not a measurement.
{"formula": "CaAgGa", "space_group": "P-6m2", "property": "optical response and colour of a metal", "method": {"name": "r²SCAN", "program": "our DFT code", "known_error": "In our tests on 21 metals, its reflectance near 633 nm missed the measured one by 4 percentage points in the median, but by 19 to 28 in copper, TiN and AuAl₂, and in an earlier test by 38 in VN."}, "notes": ["The spectrum is that of independent particles, without local fields or spin–orbit coupling. The free electrons' damping isn't calculated, but taken as 0.1 eV. The transitions between bands are smeared by 0.1 eV, and their lifetimes, which would smooth peaks and dips, are left out.", "A reflectance is a flat surface's at normal incidence, and the colour is that of its mirror reflection in daylight. They and ε are means over polarisations. The film is free-standing and has that mean ε, and the sunlight is AM1.5G. The sphere is far smaller than the wavelength, and a value for a range is a mean over photon energy. The dip is the lowest clear local minimum from 390 to 750 nm, and its place is only rough.", "r²SCAN puts the filled d bands of Ag too high, so any transitions from them begin too low, in a true metal by some tenths of an eV.", "The lowest plasmon is taken as the first energy at which ε₁ rises through zero with an ε₂ under 2, or under 5 if that zero is sharp. The strongest peak of energy loss can lie far higher."], "caution": "The crystal's structure or ground state is in some doubt; see the notes after the results.", "values": {"unscreened_plasma_energy_of_free_electrons_eV": 5.76, "least_unscreened_plasma_energy_over_polarisations_eV": 5.49, "polarisation_of_plasmon_and_onset": "along c", "lowest_plasmon_eV": 1.93, "interband_onset_eV": null, "width_of_clear_window_above_plasmon_eV": 0.0, "reflectance_percent": {"450 nm": 68, "550 nm": 59, "633 nm": 53, "650 nm": 59}, "permittivity_at_633_nm": {"ε1": -9.9, "ε2": 10}, "dip_in_reflectance": {"wavelength_nm": 620, "reflectance_percent": 52}, "interband_ε2": {"0.5 eV": 8.9, "0.75 eV": 9.2, "1 eV": 19, "1.25 eV": 17, "1.5 eV": 24, "2 eV": 9.7, "3 eV": 4.9, "5 eV": 5.6}, "plasmonic_quality_−ε1/ε2_at_633_nm": 0.98, "colour_CIELAB": {"L*": 81, "a*": -2, "b*": -8, "C*": 8}, "sunlight_absorbed_by_an_opaque_piece_percent": 31, "daylight_through_a_10_nm_film_percent": 37, "width_of_hyperbolic_range_eV": 0.0, "absorption_of_a_small_sphere_in_water_um2_per_um3": {"400 to 700 nm": 27, "700 to 1350 nm": 6.7}, "mean_interband_ε2_from_800_to_2500_nm": 16}, "structure": {"cell": {"a": 4.6, "c": 3.637}, "sites": [["Ca", "1a", 0, 0, 0], ["Ag", "1d", "1/3", "2/3", 0.5], ["Ga", "1f", "2/3", "1/3", 0.5]], "relaxed_in": "r²SCAN", "starting_structure": "a calculated one from the Alexandria database"}, "ground_state": {"method": "r²SCAN", "program": "our DFT code", "energy_above_hull_meV_per_atom": 46, "magnetic_order": "none"}, "repeats": [{"of": "a metal's optical spectrum", "report": ["Where the record gives no value, any figure that this repeat has for it isn't a value either.", "Optical spectrum by independent particles, in VASP with r²SCAN, on the structure that r²SCAN relaxed in our DFT code, without local fields or spin–orbit coupling. It takes from our DFT code what the highest bands add to ε₁. The free electrons' damping isn't calculated, but taken as 0.1 eV. VASP smears the transitions by 0.15 eV, against 0.1 in our DFT code, so more of the lowest ones' absorption can show at 0.5 eV.", "The free electrons' plasma energy is 5.75 eV (5.5 across c and 6.2 along c). The plasmon is given for light polarised along c, where the crystal conducts best. With the other transitions, the lowest plasmon lies at 1.92 eV, where that polarisation's ε₁ rises through zero and ε₂, with the free electrons' part, is 2.1. With such a loss a zero counts only if its width is under a fifth of its energy, and this one's width is 0.17 eV, which depends on the assumed damping. By axis, the lowest plasmons are: 3.59 eV across c and 1.92 eV along c.", "The transitions between bands give a mean ε₂ of 11 at 0.5 eV, 18 at 1 eV, 12 at 2 eV, 4.8 at 3 eV and 5.7 at 5 eV. Up to 8 eV, it has peaks of 24 at 1.5 eV and 7.1 at 4.4 eV. For light polarised along c, their ε₂ is already over 1 at 0.3 eV, the lowest energy that is looked at, so no onset is given. It is over 1 at the plasmon, so no clear window, in which it would stay under 1, opens there.", "At 633 nm (1.96 eV) the mean ε is −11 + 13i, so that −ε₁/ε₂ is 0.84, and a flat surface reflects 54%, as a mean over polarisations. By axis, ε is −17 + 19i across c and 0.96 + 2.4i along c. By axis it reflects 73% across c and 15% along c, a contrast of 59 points by the unrounded values.", "It reflects 67% at 450 nm, 59% at 550 nm and 56% at 650 nm, with a dip to 54% at 633 nm. In daylight that is a lightness L* of 81, with a* = 0 (red is positive and green negative) and b* = −7 (yellow is positive and blue negative), for a chroma of 7.", "An opaque piece absorbs 32% of sunlight (AM1.5G), and a free film 10 nm thick, with its ε averaged over directions, would pass 37% of daylight.", "A sphere of it in water, far smaller than the wavelength, has a cross-section for absorption, in μm² for each μm³, of 27 from 400 to 700 nm and 7.4 from 700 to 1350 nm, as means over photon energy. Between 0.5 and 5 eV its most prominent peak is at 3.18 eV, where it is 108 and ε is −3.2 + 2.4i for the polarisation that absorbs most. The sphere's plasmon needs ε₁ near −3.5 and a small ε₂.", "From 800 to 2500 nm the transitions between bands give a mean ε₂ of 16. Within that range their ε₂ is 11 at 0.5 eV, 10 at 0.75 eV, 18 at 1 eV, 18 at 1.25 eV and 23 at 1.5 eV.", "From 6.19 eV to 7.42 eV, ε₁ is negative for one polarisation and positive for another, and that is the widest of several such stretches. But to count as hyperbolic it has to be larger in size than ε₂ in both, and no such range is 0.05 eV wide. Within that stretch it comes nearest at 7.20 eV, where ε is −1.2 + 2.6i across c and 0.88 + 3.2i along c.", "These values are from the mean of the spectra on several k-meshes, whose plasma energies are 5.7, 5.7 and 5.8 eV."]}], "notes_on_the_results": {"notes": ["The free electrons' plasma energy is 5.76 eV (5.5 across c and 6.3 along c). The plasmon is given for light polarised along c, where the crystal conducts best. With the transitions between bands, the lowest plasmon lies at 1.93 eV, where that polarisation's ε₁ rises through zero and ε₂, with the free electrons' part, is 1.8. By axis, the lowest plasmons are: 3.59 eV (a zero at 1.35 eV is too damped) across c and 1.93 eV along c.", "Up to 8 eV, the mean ε₂ of the transitions between bands has local peaks of 27 at 1.6 eV and 7.4 at 4.4 eV. For light polarised along c, the ε₂ of the transitions between bands is already over 1 at 0.3 eV, the lowest energy that is looked at, so no onset is given. It is over 1 at the plasmon, so no clear window, in which it would stay under 1, opens there.", "At 633 nm, by axis, ε is −15 + 14i across c and 0.95 + 2.0i along c. Depending on the polarisation, it reflects 74% across c and 12% along c, a contrast of 62 points.", "Between 0.5 and 5 eV, a small sphere of it in water absorbs with its most prominent peak at 3.22 eV, where its cross-section for each volume is 115 μm² per μm³ and ε is −3.1 + 2.2i for the polarisation that absorbs most. The sphere's plasmon needs ε₁ near −3.5 and a small ε₂.", "From 3.60 eV to 4.41 eV, ε₁ is negative for one polarisation and positive for another, and that is the widest of several such stretches. But to count as hyperbolic it has to be larger in size than ε₂ in both, and no such range is 0.05 eV wide. Within that stretch it comes nearest at 3.75 eV, where ε is 1.7 + 1.8i across c and −2.7 + 2.9i along c.", "The remaining notes are on the crystal's structure and ground state.", "The crystal lies 46 meV per atom above another structure of this formula, one built by analogy with a form of CeAgGa, in space group Imm2."]}, "run_times": {"this_property": ["Our DFT code, r²SCAN single point with independent-particle optics (3 atoms, 1,200 k-points, 47 bands, k·p interpolation between the k-points): 25 s on 4 vCPUs (Intel Xeon)."]}}